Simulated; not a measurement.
{"step": "CH3CH(CH3)NH* → CH3CH(CH3)N* + H*", "face": "NiSi₂(111)", "about": "Part of a network of reactions for the thermal atomic layer deposition of NiSi2 on itself. The slab was cut from the crystal at rev-vdW-DF2's lattice (a = 5.437 Å), and is 10.9 Å thick, with its lowest 50% of atoms held and Si outermost. In rev-vdW-DF2 it had the lowest surface energy of 18 endings of 9 low-index faces that aren't polar, each in its smallest cell, at chemical potentials midway between those of the film's equilibria with its two neighbouring solids. In rev-vdW-DF2's tests of this slab with Cl, CO and an adatom, a finer k-mesh than the energies' moved an energy of adsorption by up to 0.02 eV (2.5%), a wider cell (where the site was the same) by 0.009 eV (1.1%), and more held layers by 0.01 eV (1.2%), where the percentages are of those energies' mean size.", "method": "Plane-wave PAW DFT in our DFT code. rev-vdW-DF2 made the structures and vibrations, from starts that learned potentials proposed, and r²SCAN+rVV10, optB88-vdW and RPBE are single points on those structures. optB88-vdW is close kin to rev-vdW-DF2, so their agreement shows little, and RPBE has no dispersion, so it binds large fragments too weakly. A star marks what is adsorbed. Each fragment is alone in its cell on a clean face, where a film that grows is crowded and rough. Energies are electronic, with no zero-point energy unless they say so. The slab is Ni36Si72, with its lowest 54 atoms held, in a cell of 1.15 nm² by 27.5 Å, with a dipole correction. Its k-mesh is 2×2 shifted for structures and 3×3 shifted for energies, which are extrapolated from a Gaussian smearing of 0.2 eV. Each energy had a search for lower electronic states. rev-vdW-DF2's also tested for a magnet, and the other methods have spin only where it found one. Wavenumbers are with the slab held still, so by the reduced mass the stretch of a bond to one of its atoms is too low, by up to about half where that atom is much the lighter. Reactants and products are each at their lowest found, and apart, from runs that aren't among those timed here. Atoms count as bonded within 1.22 times the sum of their covalent radii plus 0.1 Å, and hollows of different stacking aren't told apart.", "search": "The learned potential PET-MAD began 18 scans and 40 guesses with the bonds half made, and refined the lowest, which it also tried at 24 other places. Another learned potential climbed from 32 copies of the lowest tops. DFT tried 2 of the lowest paths, and a lower one may exist. Moves between sites and conformers are taken to be faster than the step. One calculator jumped between all these structures, which is the likely cause of any warning on its trajectory's energy.", "known_errors": ["Against 15 barriers of small molecules on Ru, Rh, Ir and NiAl, derived from measurements (three are those of functionals that match molecular beams, one of them RPBE), the mean absolute error was 0.41 eV (46% of the mean size) in rev-vdW-DF2, 0.50 (55%) in r²SCAN+rVV10, 0.35 (39%) in optB88-vdW and 0.16 (18%) in RPBE. On average rev-vdW-DF2 put the 7 from the gas 0.56 eV (77%) too low, the 5 splittings on the surface 0.29 eV (31%) too low and the 3 recombinations 0.28 eV (22%) too high. In rev-vdW-DF2, 29 differences between them of over 0.2 eV (0.87 on average) were 58% off, and 86% had the right sign. So rev-vdW-DF2 missed our pass mark (0.2 eV and 25%, with differences under 50% off and 85% right in sign). RPBE met it. Trends between faces are barely tested. No measured case had a halogen, a precursor or a large ligand, or was on Mo or a silicide.", "A random 162 steps were searched again on PET-MAD alone, about three times as hard and from another seed. In rev-vdW-DF2 its top was over 0.1 eV lower (about 14% of a typical barrier) in 24, and that much higher in 11. Only 10 of the lower ones were converged saddles that lead to the products, and those were at most 0.5 eV lower.", "As a test of the program alone, VASP made r²SCAN+rVV10 single points on the same structures for 1099 steps of smaller fragments without spin. Its barriers differed from our DFT code's by a mean 0.004 eV (0.6% of their mean size), and by at most 0.03."], "outcome": "The top is a saddle that was converged on DFT's forces, with a negative curvature along its mode. DFT relaxations from its two sides gave the structures before and after it. Those could stop at 0.05 eV/Å, so either may be a shelf and no true minimum.", "top_above_the_reactants_eV": {"rev-vdW-DF2": 1.67, "r²SCAN+rVV10": 1.81, "optB88-vdW": 1.7, "RPBE": 1.9, "range": "0.23 eV, 13% of their mean size (0.14 eV without RPBE)"}, "reaction_energy_eV": {"rev-vdW-DF2": 0.97, "r²SCAN+rVV10": 1.16, "optB88-vdW": 0.91, "RPBE": 1.2, "range": "0.29 eV, 27% of their mean size (0.25 eV without RPBE)", "signs": "agree"}, "rates": {"about": "By transition-state theory, at kT/h over the highest in free energy of the top and the two sides, with no tunnelling, diffusion or count of equivalent paths. Where two fragments meet, a constant is per site, and is to be multiplied by both coverages. The adsorbate's atoms vibrate harmonically on a rigid slab, with imaginary modes and those under 50 cm⁻¹ raised to that, which understates the entropy of what is loosely bound.", "°C": [200, 300, 400], "forward": {"rev-vdW-DF2_zero_point_change_to_the_top_eV": -0.18, "rev-vdW-DF2_prefactor_over_the_top_at_300_°C_per_s": "1.8e+12", "log10_rate_constant_per_s": {"rev-vdW-DF2": [-3.7, -0.9, 1.1], "r²SCAN+rVV10": [-5.2, -2.1, 0.1], "optB88-vdW": [-3.9, -1.1, 0.9], "RPBE": [-6.1, -2.9, -0.6], "range": [2.4, 2.0, 1.7], "range_without_RPBE": [1.5, 1.2, 1.0]}}, "backward": {"rev-vdW-DF2_zero_point_change_to_the_top_eV": -0.07, "rev-vdW-DF2_prefactor_over_the_top_at_300_°C_per_s": "1.2e+13", "log10_rate_constant_per_s": {"rev-vdW-DF2": [6.3, 7.5, 8.4], "r²SCAN+rVV10": [6.7, 7.9, 8.7], "optB88-vdW": [5.4, 6.7, 7.7], "RPBE": [6.3, 7.5, 8.4], "range": [1.3, 1.2, 1.0], "range_without_RPBE": [1.3, 1.2, 1.0]}}}, "in_rev-vdW-DF2": {"apart": {"CH3CH(CH3)NH*": "N to 1 Si", "CH3CH(CH3)N*": "N to 1 Ni and 2 Si", "H*": "H to 1 Si"}, "along_the_path": {"before": {"eV_against_the_top_on_the_structures_mesh": -1.68, "parting_N11–H12_Å": 1.02, "bonded": "N to 1 Si"}, "top": {"eV_against_the_top_on_the_structures_mesh": 0.0, "parting_N11–H12_Å": 1.6, "bonded": "N to 1 Ni and 1 Si; H to 1 Si"}, "after": {"eV_against_the_top_on_the_structures_mesh": -0.6, "parting_N11–H12_Å": 2.92, "bonded": "N to 1 Ni and 1 Si; H to 1 Si"}}, "at_the_top": {"bonds_to_the_slab_Å": {"N11–Si(s)": [1.73], "N11–Ni(s)": [2.18], "H12–Si(s)": [1.65]}, "own_bonds_Å": {"C1–C5": 1.53, "C5–C7": 1.53, "C5–N11": 1.48}, "bader_charge_e": -1.21, "bader_charges_e": {"C1": 0.02, "C5": 0.35, "C7": 0.02, "N11": -1.39}, "work_function_eV": {"clean": 4.74, "with_it": 4.43}, "d_band_centre_of_the_bonded_atoms_when_clean_eV": -2.67, "largest_move_of_a_slab_atom_Å": 0.1, "wavenumbers_cm-1": "1168i 69 79 91 167 228 237 267 306 406 488 605 750 836 895 924 964 1087 1102 1139 1280 1289 1322 1341 1360 1424 1426 1439 1446 2834 2930 2933 2994 3000 3007 3016", "structure_Å": "C1 0.00 0.00 3.33; H2 -0.41 -0.49 4.23; H3 0.68 -0.71 2.83; H4 0.58 0.88 3.65; C5 -1.13 0.43 2.39; H6 -1.66 -0.49 2.04; C7 -2.14 1.32 3.11; H8 -2.94 1.65 2.44; H9 -2.60 0.77 3.95; H10 -1.63 2.22 3.51; N11 -0.56 1.13 1.22; H12 -0.91 2.68 1.25; Ni(s) -1.50 1.40 -0.73; Si(s) 0.52 0.41 0.07; Si(s) -1.42 3.70 0.06"}}, "run_times": ["a search for a fragment's poses with the learned potential PET-MAD (120 atoms): 838 s on 16 vCPUs (AMD EPYC).", "a search for a step's saddles with the learned potential PET-MAD (120 atoms): 1,453 s on 16 vCPUs (Intel Xeon).", "rev-vdW-DF2 search for a saddle and its ends in our DFT code, with the learned potential PET-MAD choosing the steps (120 atoms): 967 s on 16 vCPUs (Intel Xeon).", "rev-vdW-DF2 relaxation of a slab in our DFT code (108 atoms): 33 s on 16 vCPUs (AMD EPYC).", "rev-vdW-DF2 single point on a slab in our DFT code, with a search for lower electronic states, 3 runs (108 to 120 atoms): 26 to 693 s each on 16 vCPUs (AMD EPYC, Intel Xeon).", "r²SCAN+rVV10 single point on a slab in our DFT code, with a search for lower electronic states, 2 runs (108 to 120 atoms): 128 to 275 s each on 16 vCPUs (AMD EPYC, Intel Xeon).", "optB88-vdW single point on a slab in our DFT code, with a search for lower electronic states, 2 runs (108 to 120 atoms): 47 to 71 s each on 16 vCPUs (AMD EPYC).", "RPBE single point on a slab in our DFT code, with a search for lower electronic states, 2 runs (108 to 120 atoms): 45 to 73 s each on 16 vCPUs (AMD EPYC, Intel Xeon).", "searches for saddles and their ends with a learned potential, and not DFT (120 atoms): 23 s on one shared H100.", "rev-vdW-DF2 force constants of an adsorbate by finite differences in our DFT code, 2 runs (120 atoms): 548 to 1,804 s each on 16 vCPUs (AMD EPYC, Intel Xeon)."]}